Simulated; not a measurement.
{"formula": "NiSb3(PO4)6", "space_group": "R3", "property": "effective masses", "method": {"name": "r²SCAN+U without spin–orbit coupling or phonons, as the bare bands' conductivity masses, averaged over each edge's carriers at 300 K", "program": "The DFT code and BoltzTraP2 26.3.1"}, "notes": ["A carrier's mass is the harmonic mean over directions.", "The distance to the next band is the least at one k-point, among the states within 0.1 eV of the edge.", "A density-of-states mass is that of one band with both spins which would hold as many carriers.", "The moments are held in their order, which a real crystal may have lost at 300 K. Another order, even of nearly the same energy, can halve or double a heavy mass.", "Values are capped at 50 mₑ. A heavier mass is only rough, and the interpolation's noise can make it far too light.", "These masses can depend strongly on the U, and with the same U two codes differed by a quarter in one of our tests. Real carriers in such a crystal may hop as small polarons, which are left out.", "Coordinates of k are in the reciprocal axes of the conventional cell.", "The remaining notes are on the crystal's structure and ground state.", "In our tests on oxides, the gap in r²SCAN with a U missed measured ones by 0.5 eV on average, and was about as often too wide as too narrow.", "r²SCAN+U can choose the wrong magnetic order, or give one to a crystal that really has none."], "caution": "Some of these results are doubtful; see the notes after them.", "values": {"electron_mass_mₑ": "over 50", "electron_masses_by_direction_mₑ": {"in the ab plane": 38, "along c": "over 50"}, "electron_density_of_states_mass_mₑ": 9.5, "effective_density_of_conduction_states_at_300_K_per_cm3": 7.4e+20, "conduction_bottom_at": "zone-boundary point k = (0, 0, 1.5)", "distance_to_the_next_conduction_band_of_its_spin_eV": 1.69, "distance_to_the_conduction_bottom_of_the_other_spin_eV": 2.68, "hole_mass_mₑ": 24, "hole_masses_by_direction_mₑ": {"in the ab plane": 33, "along c": 16}, "hole_density_of_states_mass_mₑ": 18, "effective_density_of_valence_states_at_300_K_per_cm3": 1.9e+21, "valence_top_at": "Γ", "distance_to_the_next_valence_band_of_its_spin_eV": 0.0, "distance_to_the_valence_top_of_the_other_spin_eV": 0.01}, "structure": {"cell": {"a": 8.273, "c": 22.217}, "sites": [["Ni", "3a", 0, 0, -0.0009], ["Sb", "3a", 0, 0, 0.2092], ["Sb", "3a", 0, 0, 0.4945], ["Sb", "3a", 0, 0, 0.7034], ["P", "9b", 0.0025, 0.7127, 0.6033], ["P", "9b", 0.004, 0.2848, 0.0994], ["O", "9b", 0.0001, 0.8028, 0.5426], ["O", "9b", 0.0334, 0.2027, 0.4418], ["O", "9b", 0.0835, 0.2213, 0.7537], ["O", "9b", 0.0855, 0.2201, 0.0515], ["O", "9b", 0.1429, 0.4612, 0.8279], ["O", "9b", 0.1647, 0.6969, 0.9301], ["O", "9b", 0.1968, 0.7565, 0.6176], ["O", "9b", 0.1976, 0.7532, 0.319]], "relaxed_in": "r²SCAN+U (U = 2.4 eV on Ni)", "starting_structure": "a calculated one from the Alexandria database"}, "ground_state": {"method": "r²SCAN+U", "program": "dft", "energy_above_hull_meV_per_atom": 13, "magnetic_order": "ferromagnetic", "kind_of_order_is_decided_in_this_method": false}, "notes_on_the_results": {"notes": ["The conduction band comes within 0.02 eV of its bottom at a point near k = (0, 0, 0.53) too.", "Electrons, whose edge lies at the zone-boundary point k = (0, 0, 1.5): 38.4 mₑ in the ab plane and 2300 along c, with a harmonic mean of 57. Their band comes within 0.02 eV of that edge at a point near k = (0, 0, 0.53), where the gap counts as direct. Their density-of-states mass, that of one band with both spins which would hold as many carriers as all their valleys do, is 9.55 mₑ. At the edge's own wavevector, the next band of its spin lies 1.77 eV higher. Among the states within 0.1 eV of the edge, that vertical distance falls to about 1.69 eV. The other spin's edge lies about 2.68 eV higher.", "The valence band comes within 0.02 eV of its top at a point near k = (0, 0, 0.53) too.", "Two bands of one spin meet at the valence top.", "The gap of these bands, 1.05 eV, is well under HSE06's, 2.48, but HSE06 can overstate the gaps of such compounds, so either may be the nearer.", "The remaining notes are on the crystal's structure and ground state.", "The magnetic order is undecided, since the lowest states are too close to rank with confidence. The spins lie 8.3 Å or more apart and hardly couple, so they would be paramagnetic at all but the lowest temperatures."], "on_the_method": {"known_error": "We have no test on magnets or on bands as narrow as its electrons' and holes', whose masses depend strongly on the functional and the U, and whose real carriers often hop as small polarons."}}, "run_times": {"this_property": ["r²SCAN+U single point with band energies, 6 runs (34 atoms, 98 k-points, spin-polarised): from 35 s (bands at 6 k-points) to 4.7 min (bands at 320 k-points) on 16 vCPUs (AMD EPYC), summing to 13 min.", "BoltzTraP2, band interpolation and Boltzmann transport (34 atoms, 13 bands, 128 irreducible k-points): 6 s on 4 vCPUs (AMD EPYC).", "Together these used 3.6 vCPU-hours."]}}